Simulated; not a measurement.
{"material": "amorphous SiO₂/largely crystalline HfO₂ with an oxide layer of 50% In and 50% Nb", "family": "dipole layers between amorphous silica and largely crystalline hafnia", "design": {"dopant": "Nb", "codopant": "In", "share": 50}, "added_cations_1e14_per_cm2": {"In": 3.63, "Nb": 3.63}, "method": "Learned potentials made this structure. NEP89 quenched the two films, and PET-MAD relaxed them, and then, with every mass set to 25 u, melted the middle of the stack at 5000 K, held it at 3200 K for 4.5 ps, cooled it to 1400 K in 9 ps and then to 100 K, and relaxed it. r²SCAN at 500 eV (PAW, Γ point, dipole correction) then relaxed it for up to 12 steps, towards 0.12 eV/Å. Atoms tagged 0 stayed where the potentials put them, and those tagged 2 moved as one body. The undoped stacks' and crystalline oxides' values were calculated beforehand in the DFT code, with the same PAW files. A threshold shift is the vacuum step of a blank, which is the same stack with a layer of HfO₂, less this stack's.", "check_against_measurements": "This method missed its check: for six elements, differences between mean shifts were 0.32 V off, where 0.25 was allowed and predicting no change gives 0.44. That supports a large change's direction, and not its size. The other quantities are unchecked. No measured shift was compared for In. No measured shift was compared for Nb.", "limits": "There is no silicon channel, gate metal or fixed charge, and the layer was put at the interface by hand. The potentials have no explicit long-range electrostatics. PET-MAD's energies favour large dipoles more than r²SCAN's do, so it probably exaggerates differences between layers. The slab's free faces can set its gap. The melt's height is fixed by an assumed volume for each oxide, which the added thickness mostly repeats.", "note": "This is one small glass. Its step scatters from glass to glass by 0.6 to 1.2 V, depending on the layer, so only the mean of many is a prediction. A state's shares are as the DFT code divides it among the atoms, and another division would give other shares.", "zero_of_the_shifts": "The blank only adds HfO₂ to HfO₂, which should shift nothing, yet its vacuum step lies 0.26 ± 0.05 V from that of the stack with no layer, for an unknown cause. So the zero of these shifts is unsure by about that much, and those from the blank were mostly more negative than the measured ones. This layer's mean shift is negative from the blank and positive from the stack with no layer, so the calculation doesn't show which way it moves a threshold.", "threshold_shift_of_all_cells_V": {"mean": -0.036, "standard_error": 0.068, "cells": 126, "mean_from_the_stack_with_no_layer": 0.229}, "r2SCAN": {"vacuum_step_hafnia_less_silica_eV": -1.571, "slab_gap_eV": 3.009, "highest_filled_state_shares": {"O": 0.96, "Si": 0.03, "Hf": 0.01, "Nb": 0.0, "In": 0.01}, "lowest_empty_state_shares": {"O": 0.32, "Si": 0.0, "Hf": 0.07, "Nb": 0.61, "In": 0.0}, "threshold_shift_V": 0.276, "largest_force_left_eV_per_angstrom": 0.116, "dopants": {"In": {"effective_coordination_number": 4.6, "oxygen_bond_angstrom": 2.12, "share_of_its_oxygens_on_Si": 0.53, "share_of_its_oxygens_on_Hf": 0.47}, "Nb": {"effective_coordination_number": 4.54, "oxygen_bond_angstrom": 1.91, "share_of_its_oxygens_on_Si": 0.17, "share_of_its_oxygens_on_Hf": 0.61}}, "Si_O_Si_bridges": 39, "oxygens_on_one_Si": 18, "O_O_bonds": 0}, "structure_from_the_learned_potentials": {"cell_angstrom": [10.5, 10.5, 29.0], "elements": "O O Si O O O O Si O O O Si O O O Si O Si Si O O O O O O O Si O Si Si O O O Si O O Si O Si O Si O O O O Si O O Si O Si O O O O Si O O Si O O Si Si O O Si Si O Si Si O O O O Hf O O O O O O O O O Hf Hf O Hf Hf O O Hf O Hf O O O Hf O Hf Hf O O O O O O Hf Hf O O O Hf Hf O O Hf O Hf O O Hf O O O Hf O O O O Hf Hf O Hf O O O Hf O O O O Hf Hf O Nb In O O O In O O O O O In O Nb O O In O O O Nb O Nb", "tags": "100010011000011001001011001001101010111110011001111100111000010011110011221211122212221211122112112121212221221112121211222212211112221121112121111111111111111111111111", "positions_angstrom": [[6.284, 8.954, 9.784], [10.329, 9.98, 5.29], [3.38, 1.358, 5.993], [6.757, 5.049, 8.187], [0.723, 9.479, 9.788], [6.169, 8.656, 5.49], [4.841, 9.188, 7.672], [1.657, 2.317, 11.2], [8.036, 7.039, 10.124], [3.032, 5.545, 5.065], [8.821, 7.913, 5.366], [7.364, 7.682, 6.033], [7.902, 3.769, 6.218], [8.776, 9.506, 9.047], [3.009, 2.403, 10.204], [0.332, 0.782, 6.108], [10.494, 8.426, 7.398], [4.087, 2.095, 9.003], [10.331, 9.633, 8.487], [9.469, 2.91, 8.214], [9.19, 4.595, 10.435], [4.723, 3.605, 8.814], [4.786, 6.24, 9.565], [4.934, 0.76, 9.462], [10.488, 4.592, 6.51], [1.016, 7.548, 5.099], [10.134, 3.646, 9.514], [3.54, 8.05, 5.727], [9.413, 3.357, 6.653], [5.158, 10.271, 12.935], [6.409, 6.954, 14.126], [0.295, 0.471, 7.712], [0.286, 2.424, 10.365], [10.304, 8.426, 5.768], [4.205, 10.408, 14.259], [1.853, 0.997, 5.672], [7.533, 9.504, 14.682], [6.619, 9.732, 13.371], [4.986, 6.321, 14.536], [5.345, 1.208, 12.197], [9.767, 1.081, 15.315], [9.912, 2.078, 5.786], [6.963, 6.157, 5.729], [6.615, 4.792, 10.709], [0.84, 4.619, 8.986], [3.625, 4.202, 5.831], [1.872, 6.428, 7.23], [2.019, 0.926, 11.957], [7.668, 8.327, 9.154], [3.625, 8.838, 9.877], [5.638, 4.904, 9.349], [8.393, 0.368, 14.808], [3.558, 1.579, 7.6], [3.666, 2.724, 5.141], [3.954, 6.736, 13.363], [4.89, 9.622, 9.215], [5.361, 2.436, 16.61], [4.324, 0.111, 5.526], [2.386, 6.914, 5.746], [5.187, 4.408, 6.198], [7.48, 7.823, 7.632], [7.992, 6.659, 14.017], [4.714, 9.126, 6.071], [2.556, 3.998, 7.054], [8.598, 8.227, 14.239], [9.188, 6.284, 16.755], [8.035, 5.623, 10.943], [6.582, 9.265, 15.993], [6.7, 4.818, 6.575], [1.29, 4.928, 7.466], [8.251, 5.986, 12.544], [4.425, 9.095, 12.114], [6.38, 5.644, 23.871], [1.13, 8.398, 22.11], [9.527, 3.076, 18.195], [1.122, 5.671, 21.919], [2.287, 7.063, 11.433], [1.163, 9.344, 13.337], [7.783, 4.352, 18.11], [4.634, 8.4, 22.099], [4.633, 0.425, 21.914], [6.381, 0.394, 23.866], [4.455, 7.512, 18.388], [2.878, 5.646, 23.865], [9.883, 9.518, 22.408], [8.129, 1.681, 23.503], [4.568, 4.536, 18.311], [8.129, 6.93, 23.501], [1.251, 0.22, 17.589], [2.642, 0.601, 16.212], [9.68, 4.377, 20.178], [4.63, 1.683, 23.497], [4.629, 3.149, 22.108], [4.445, 0.201, 19.789], [6.359, 4.542, 20.215], [9.88, 8.083, 23.935], [2.22, 8.155, 15.556], [6.19, 3.201, 18.41], [6.378, 8.086, 23.922], [4.211, 7.23, 11.223], [4.63, 6.935, 23.492], [8.152, 9.596, 18.223], [6.378, 2.835, 23.932], [1.095, 3.385, 18.766], [1.126, 3.146, 22.108], [9.877, 5.641, 23.871], [8.136, 8.395, 22.11], [8.533, 0.256, 19.683], [9.875, 4.265, 22.401], [9.877, 2.833, 23.928], [6.356, 9.831, 20.147], [10.236, 6.906, 19.685], [8.1, 5.757, 19.612], [2.877, 4.266, 22.401], [10.021, 9.521, 20.341], [2.883, 8.085, 23.922], [1.168, 8.343, 19.952], [9.883, 0.393, 23.88], [2.258, 5.461, 12.833], [2.914, 4.365, 20.234], [2.878, 2.834, 23.928], [2.883, 9.518, 22.397], [8.136, 0.419, 21.923], [4.631, 5.67, 21.915], [10.213, 7.461, 16.323], [1.128, 1.682, 23.5], [2.884, 0.394, 23.864], [10.214, 1.113, 18.699], [4.012, 4.871, 11.806], [7.783, 2.02, 19.006], [4.624, 5.966, 19.8], [6.38, 4.267, 22.402], [8.126, 3.142, 22.108], [1.127, 6.932, 23.499], [8.01, 6.902, 17.746], [2.639, 4.827, 14.711], [8.127, 5.67, 21.919], [0.996, 5.335, 19.527], [5.025, 10.022, 17.981], [2.496, 6.818, 19.988], [1.126, 0.423, 21.919], [1.734, 8.826, 18.039], [6.387, 9.518, 22.397], [6.543, 8.546, 18.217], [6.464, 7.044, 19.742], [3.014, 3.058, 18.747], [1.971, 9.322, 11.311], [8.534, 5.807, 15.293], [0.072, 10.281, 16.008], [4.771, 2.188, 19.504], [4.404, 2.946, 12.121], [2.772, 3.237, 16.904], [2.666, 1.174, 18.84], [4.4, 6.786, 15.966], [3.611, 2.415, 14.087], [2.091, 5.88, 17.66], [2.08, 0.676, 14.144], [1.759, 3.598, 12.181], [0.578, 8.104, 14.711], [10.024, 5.142, 17.594], [2.898, 9.526, 20.341], [4.835, 0.406, 16.15], [0.681, 6.6, 13.701], [5.3, 4.713, 14.72], [0.266, 1.638, 14.203], [3.871, 3.628, 15.42], [9.456, 2.254, 16.407], [2.985, 7.334, 17.168]]}, "structure_after_r2SCAN": {"cell_angstrom": [10.5, 10.5, 29.0], "elements": "O O Si O O O O Si O O O Si O O O Si O Si Si O O O O O O O Si O Si Si O O O Si O O Si O Si O Si O O O O Si O O Si O Si O O O O Si O O Si O O Si Si O O Si Si O Si Si O O O O Hf O O O O O O O O O Hf Hf O Hf Hf O O Hf O Hf O O O Hf O Hf Hf O O O O O O Hf Hf O O O Hf Hf O O Hf O Hf O O Hf O O O Hf O O O O Hf Hf O Hf O O O Hf O O O O Hf Hf O Nb In O O O In O O O O O In O Nb O O In O O O Nb O Nb", "tags": "100010011000011001001011001001101010111110011001111100111000010011110011221211122212221211122112112121212221221112121211222212211112221121112121111111111111111111111111", "positions_angstrom": [[6.305, 8.96, 9.76], [10.329, 9.98, 5.29], [3.38, 1.358, 5.993], [6.757, 5.049, 8.187], [0.706, 9.45, 9.785], [6.169, 8.656, 5.49], [4.841, 9.188, 7.672], [1.693, 2.274, 11.199], [8.077, 7.053, 10.094], [3.032, 5.545, 5.065], [8.821, 7.913, 5.366], [7.364, 7.682, 6.033], [7.902, 3.769, 6.218], [8.774, 9.534, 9.026], [3.031, 2.403, 10.188], [0.332, 0.782, 6.108], [10.494, 8.426, 7.398], [4.107, 2.087, 8.99], [10.331, 9.633, 8.487], [9.469, 2.91, 8.214], [9.194, 4.572, 10.403], [4.723, 3.605, 8.814], [4.79, 6.245, 9.514], [4.953, 0.754, 9.434], [10.488, 4.592, 6.51], [1.016, 7.548, 5.099], [10.158, 3.623, 9.51], [3.54, 8.05, 5.727], [9.413, 3.357, 6.653], [5.354, 10.199, 12.798], [6.517, 6.944, 14.084], [0.295, 0.471, 7.712], [0.311, 2.412, 10.376], [10.304, 8.426, 5.768], [4.379, 10.333, 14.109], [1.853, 0.997, 5.672], [7.695, 9.497, 14.556], [6.851, 9.757, 13.218], [5.1, 6.332, 14.562], [5.446, 1.138, 12.048], [9.959, 0.987, 15.185], [9.912, 2.078, 5.786], [6.963, 6.157, 5.729], [6.624, 4.834, 10.7], [0.856, 4.605, 8.985], [3.625, 4.202, 5.831], [1.872, 6.428, 7.23], [2.086, 0.853, 11.884], [7.683, 8.344, 9.139], [3.638, 8.847, 9.913], [5.638, 4.906, 9.339], [8.565, 0.351, 14.677], [3.558, 1.579, 7.6], [3.666, 2.724, 5.141], [4.046, 6.644, 13.376], [4.898, 9.615, 9.218], [5.512, 2.258, 16.48], [4.324, 0.111, 5.526], [2.386, 6.914, 5.746], [5.187, 4.408, 6.198], [7.48, 7.823, 7.632], [8.092, 6.632, 13.959], [4.714, 9.126, 6.071], [2.556, 3.998, 7.054], [8.735, 8.182, 14.186], [9.289, 6.171, 16.667], [8.067, 5.63, 10.897], [6.712, 9.28, 15.839], [6.7, 4.818, 6.575], [1.29, 4.928, 7.466], [8.332, 5.98, 12.486], [4.74, 8.917, 12.062], [6.439, 5.399, 23.739], [1.189, 8.153, 21.979], [9.613, 2.871, 18.115], [1.181, 5.426, 21.787], [2.35, 7.004, 11.46], [1.318, 9.241, 13.309], [7.889, 4.156, 17.994], [4.693, 8.155, 21.967], [4.692, 0.18, 21.782], [6.439, 0.149, 23.735], [4.55, 7.277, 18.415], [2.937, 5.401, 23.733], [9.942, 9.273, 22.276], [8.187, 1.436, 23.372], [4.651, 4.316, 18.142], [8.188, 6.685, 23.369], [1.353, 0.077, 17.466], [2.789, 0.381, 16.125], [9.762, 4.128, 20.049], [4.689, 1.438, 23.366], [4.688, 2.904, 21.976], [4.488, -0.027, 19.655], [6.402, 4.297, 20.081], [9.939, 7.838, 23.804], [2.314, 7.997, 15.526], [6.301, 3.0, 18.273], [6.437, 7.84, 23.791], [4.279, 7.145, 11.228], [4.689, 6.69, 23.36], [8.19, 9.389, 18.11], [6.437, 2.59, 23.8], [1.178, 3.182, 18.62], [1.185, 2.901, 21.976], [9.936, 5.396, 23.739], [8.195, 8.15, 21.978], [8.595, 0.048, 19.551], [9.934, 4.02, 22.269], [9.936, 2.588, 23.796], [6.394, 9.577, 20.018], [10.244, 6.675, 19.612], [8.243, 5.568, 19.484], [2.935, 4.021, 22.269], [10.051, 9.292, 20.215], [2.942, 7.84, 23.79], [1.19, 8.149, 19.839], [9.942, 0.148, 23.748], [2.336, 5.388, 12.859], [3.003, 4.161, 20.089], [2.936, 2.589, 23.796], [2.942, 9.272, 22.265], [8.194, 0.174, 21.791], [4.69, 5.425, 21.783], [10.31, 7.363, 16.302], [1.187, 1.436, 23.368], [2.943, 0.148, 23.733], [10.273, 0.909, 18.601], [4.074, 4.815, 11.775], [7.856, 1.806, 18.873], [4.766, 5.684, 19.691], [6.439, 4.021, 22.27], [8.185, 2.897, 21.976], [1.186, 6.687, 23.368], [8.076, 6.728, 17.641], [2.768, 4.735, 14.722], [8.186, 5.424, 21.787], [1.053, 5.139, 19.333], [5.028, 9.742, 17.856], [2.479, 6.613, 19.764], [1.184, 0.178, 21.787], [1.771, 8.692, 17.951], [6.445, 9.273, 22.265], [6.588, 8.313, 18.172], [6.589, 6.802, 19.672], [3.111, 2.844, 18.625], [1.968, 9.216, 11.263], [8.643, 5.735, 15.198], [0.192, 10.137, 15.868], [4.865, 1.946, 19.331], [4.493, 2.879, 12.032], [2.877, 2.963, 16.79], [2.71, 0.97, 18.794], [4.583, 6.916, 15.975], [3.806, 2.37, 14.012], [2.204, 5.688, 17.448], [2.297, 0.579, 14.048], [1.812, 3.538, 12.2], [0.681, 8.028, 14.68], [10.108, 5.019, 17.527], [2.955, 9.281, 20.214], [5.006, 0.217, 16.032], [0.732, 6.51, 13.682], [5.424, 4.74, 14.845], [0.489, 1.552, 14.116], [4.026, 3.543, 15.391], [9.669, 2.133, 16.303], [3.062, 7.22, 17.178]]}, "run_times": ["melt and quench of 2 cells with the learned potential PET-MAD, 64 runs (168 atoms): 4,223 to 6,777 s each on 4 vCPUs (AMD EPYC).", "r²SCAN relaxation, 127 runs (168 atoms): 143 to 1,041 s each on 16 vCPUs (AMD EPYC, Intel Xeon).", "HSE06 single point, 4 runs (168 atoms): 606 to 761 s each on 16 vCPUs (AMD EPYC, Intel Xeon)."]}